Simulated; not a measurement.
{"formula": "ScAl3C3", "space_group": "P6_3/mmc", "property": "electric field gradients and quadrupole couplings", "method": {"name": "r²SCAN", "program": "dft", "known_error": "In our tests on 74 crystals, 83 quadrupole couplings of various elements lay typically 10% from the measured ones, and within 25% four times in five, though small ones can be far off."}, "notes": ["The gradients are for atoms at rest. Vzz is the tensor's principal value of largest size. A coupling is the size of eQVzz/h, for the isotope's tabulated quadrupole moment Q (Stone, IAEA, INDC(NDS)-0833, 2021). A site's number counts its element's sites in the structure's order.", "The remaining notes are on the crystal's structure and ground state.", "In an intermetallic compound, boride, carbide or silicide of a transition metal, the gap in r²SCAN can be too wide as well as too narrow."], "values": {"sites": {"Sc": {"Vzz_1e21_V_per_m2": -0.157, "asymmetry": 0.0, "isotope": "45Sc", "quadrupole_coupling_size_MHz": 0.837, "highest_NQR_line_MHz": 0.179}, "Al1": {"Vzz_1e21_V_per_m2": 7.4, "asymmetry": 0.0, "Vzz_axis": "along c", "isotope": "27Al", "quadrupole_coupling_size_MHz": 26.2, "highest_NQR_line_MHz": 7.87}, "Al2": {"Vzz_1e21_V_per_m2": -0.31, "asymmetry": 0.0, "Vzz_axis": "along c (towards a neighbouring C)", "isotope": "27Al", "quadrupole_coupling_size_MHz": 1.11, "highest_NQR_line_MHz": 0.333}, "C1": {"Vzz_1e21_V_per_m2": 1.08, "asymmetry": 0.0}, "C2": {"Vzz_1e21_V_per_m2": 0.169, "asymmetry": 0.0}}}, "structure": {"cell": {"a": 3.346, "c": 16.722}, "sites": [["Sc", "2a", 0, 0, 0], ["Al", "2c", "1/3", "2/3", 0.25], ["Al", "4f", "1/3", "2/3", 0.6295], ["C", "2d", "1/3", "2/3", 0.75], ["C", "4f", "1/3", "2/3", 0.0869]], "relaxed_in": "r²SCAN", "starting_structure": "a measured one from the Crystallography Open Database"}, "ground_state": {"method": "r²SCAN", "program": "dft", "energy_above_hull_meV_per_atom": 0, "magnetic_order": "none"}, "notes_on_the_results": {"notes": ["By Löwdin's projections, Al1's p orbital along the axis of Vzz holds 0.43 electrons, and the two across it 0.53 each on average; Al2's p orbital along the axis of Vzz holds 0.57 electrons, and the two across it 0.54 each on average. These counts move charge from anions to cations, so they compare only between sites with like neighbours, and to about 0.03 electron. So small an imbalance says little about the gradient."]}, "run_times": {"this_property": ["r²SCAN single point with electric field gradients (14 atoms, 363 k-points): 6 s on 4 vCPUs (Intel Xeon).", "r²SCAN single point (14 atoms, 363 k-points): 5 s on 4 vCPUs (AMD EPYC).", "Together these used 44 vCPU-seconds."]}}